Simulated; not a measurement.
{"material": "amorphous ZrO₂ on In₂AsP", "family": "amorphous insulators on silicon, germanium and other cubic channels", "design": {"channel": "In2AsP", "host": "Zr", "guest": null, "share": 0.4, "nitrogen": 0}, "what": "one periodic stack of amorphous ZrO₂ and In₂AsP(001), with two interfaces", "formula": "In48Zr48As20O108P20", "method": "A stack is periodic, with two abrupt interfaces on In₂AsP(001), and has no native oxide, interlayer, hydrogen or fixed charge. Both of the channel's faces end in In. The insulator has just enough extra anions to take the electrons of the faces' cut bonds. The channel is an unstrained, ordered cell of eight atoms, and not a random alloy. The insulator was melted and quenched between the faces by the learned potential PET-MAD, with every mass set to 25 u, under restraints that keep the channel whole, its back bonds free of anions, the anions apart and the film unpolarised. Then r²SCAN relaxed it for up to about eight steps at one k-point, with the channel's inner planes held, and lined up the two sides by the potentials at their atoms. The insulator's edges are medians over 6 cells of the glass alone, which PET-MAD quenched and r²SCAN relaxed. They are from PBE0 with 1/ε∞ of exact exchange, in one snapshot of PET-MAD's zero-point and 300 K vibrations. The channel's edges are HSE06's at r²SCAN's lattice, with the valence edge raised as spin–orbit coupling raises r²SCAN's. The code is our DFT code, but for the channel's lattice and spin–orbit shift and the glass's ε∞, which are VASP's.", "check_against_measurements": {"summary": "This method failed its check, against internal photoemission from one group on 12 channels and photoemission from seven groups on silicon. Between channels, a change in the insulator's conduction edge over the channel's valence edge was 0.68 eV off (root mean square), where 0.5 was allowed and predicting no change gives 0.70. A change of insulator was 0.69 eV off for electrons, against 0.64, and 0.87 for holes, against 0.92. Without silica, both were about twice as far off as predicting no change. Against internal photoemission, the conduction edges of insulators other than silica lay 0.5 eV too low on silicon, on average, and 0.5 eV too high on germanium. Barriers for holes were 0.7 eV too high on average, and Al₂O₃'s and HfO₂'s on silicon 0.9 to 2.3 eV too high. Nine of the alloy channels weren't compared, SiGe among them. The channel's gap, which the barrier for electrons subtracts, is unchecked, as are the density, the permittivity and the bonds.", "properties": {}}, "caveats": ["The potential feels no long-range field, and it sets where the ions near the interface end up, and so the interface's dipole. Melting eight pairs again in r²SCAN moved their mean barriers by up to 0.7 eV, and the standard errors leave that out.", "A stack has a gap if r²SCAN gives it over 0.3 eV at its one k-point. The others are averaged in, and the mean is unsound if they are the majority.", "By our own rule, a cell is partly crystallised if its cations' strongest Bragg peak is over half a perfect crystal's. Glassy ones have 0.15 to 0.4 of it, and some lie between.", "The hybrid's gaps of these glasses can miss those of real films by about 2 eV either way. Silica's is 9.9 eV against a measured 8.9 (Afanas'ev and Stesmans, 2000)."], "this_stack": {"electron_barrier_ev": 2.644, "hole_barrier_ev": 2.061, "r2scan_gap_at_one_k_point_ev": 1.324}, "mean_of_all_stacks": {"electron_barrier_ev": 2.43, "hole_barrier_ev": 2.275, "percent_with_a_gap": 100.0}, "partly_crystallised": false, "strongest_bragg_peak_of_the_cations": 0.244, "mean_atom_of_the_channel_faces": {"bonds_to_insulator_anions": 2.312, "bonds_to_insulator_cations": 0.125, "bonds_along_the_face": 0.0, "share_with_under_four_bonds": 0.188}, "largest_force_left_ev_angstrom": 0.095, "quench_ps": 13.8, "structure_from_learned_potential": {"lattice_angstrom": [[12.012, 0.0, 0.0], [0.0, 12.012, 0.0], [0.0, 0.0, 32.09]], "sites_fractional": [["In", 0.0183, 0.9775, 0.4715], ["In", 0.2787, 0.2776, 0.4633], ["In", 0.0195, 0.5163, 0.4559], ["In", 0.2811, 0.7462, 0.471], ["In", 0.4948, 0.9913, 0.4578], ["In", 0.7145, 0.255, 0.4777], ["In", 0.5071, 0.4572, 0.4718], ["In", 0.7719, 0.7996, 0.4712], ["P", 0.1265, 0.3686, 0.4185], ["As", 0.3795, 0.134, 0.414], ["P", 0.1377, 0.861, 0.4227], ["As", 0.3956, 0.6143, 0.4227], ["P", 0.6383, 0.3745, 0.4179], ["As", 0.8758, 0.1247, 0.4325], ["P", 0.6329, 0.8768, 0.4183], ["As", 0.8663, 0.6378, 0.4236], ["In", 0.9957, 0.2411, 0.3761], ["In", 0.2442, 0.9979, 0.3741], ["In", 0.0061, 0.7517, 0.3743], ["In", 0.2526, 0.5061, 0.3746], ["In", 0.5133, 0.2568, 0.3712], ["In", 0.7561, 0.0107, 0.3754], ["In", 0.5045, 0.7478, 0.3738], ["In", 0.7503, 0.5066, 0.3732], ["P", 0.125, 0.125, 0.3275], ["As", 0.375, 0.375, 0.3275], ["P", 0.125, 0.625, 0.3275], ["As", 0.375, 0.875, 0.3275], ["P", 0.625, 0.125, 0.3275], ["As", 0.875, 0.375, 0.3275], ["P", 0.625, 0.625, 0.3275], ["As", 0.875, 0.875, 0.3275], ["In", 0.004, 0.0, 0.2807], ["In", 0.246, 0.25, 0.2807], ["In", 0.004, 0.5, 0.2807], ["In", 0.246, 0.75, 0.2807], ["In", 0.504, 0.0, 0.2807], ["In", 0.746, 0.25, 0.2807], ["In", 0.504, 0.5, 0.2807], ["In", 0.746, 0.75, 0.2807], ["P", 0.125, 0.375, 0.2339], ["As", 0.375, 0.125, 0.2339], ["P", 0.125, 0.875, 0.2339], ["As", 0.375, 0.625, 0.2339], ["P", 0.625, 0.375, 0.2339], ["As", 0.875, 0.125, 0.2339], ["P", 0.625, 0.875, 0.2339], ["As", 0.875, 0.625, 0.2339], ["In", 0.004, 0.25, 0.1872], ["In", 0.246, 0.0, 0.1872], ["In", 0.004, 0.75, 0.1872], ["In", 0.246, 0.5, 0.1872], ["In", 0.504, 0.25, 0.1872], ["In", 0.746, 0.0, 0.1872], ["In", 0.504, 0.75, 0.1872], ["In", 0.746, 0.5, 0.1872], ["P", 0.125, 0.125, 0.1404], ["As", 0.375, 0.375, 0.1404], ["P", 0.125, 0.625, 0.1404], ["As", 0.375, 0.875, 0.1404], ["P", 0.625, 0.125, 0.1404], ["As", 0.875, 0.375, 0.1404], ["P", 0.625, 0.625, 0.1404], ["As", 0.875, 0.875, 0.1404], ["In", 0.9993, 0.0055, 0.0917], ["In", 0.2501, 0.2479, 0.0916], ["In", 0.0084, 0.4958, 0.0933], ["In", 0.2508, 0.7493, 0.0909], ["In", 0.502, 0.0002, 0.0918], ["In", 0.7505, 0.2474, 0.0928], ["In", 0.5059, 0.4955, 0.0911], ["In", 0.7431, 0.7549, 0.0939], ["P", 0.1326, 0.3765, 0.0447], ["As", 0.3767, 0.1234, 0.0381], ["P", 0.1249, 0.8786, 0.0442], ["As", 0.3805, 0.6244, 0.0412], ["P", 0.627, 0.3628, 0.0443], ["As", 0.8896, 0.1461, 0.0422], ["P", 0.6402, 0.8928, 0.0458], ["As", 0.8678, 0.6186, 0.0515], ["In", 0.0045, 0.2915, 0.9872], ["In", 0.1922, 0.0466, 0.9999], ["In", 0.9984, 0.7382, 0.0058], ["In", 0.2437, 0.5015, 0.9931], ["In", 0.5499, 0.2069, 0.9929], ["In", 0.7805, 0.0077, 0.9945], ["In", 0.5257, 0.757, 0.0044], ["In", 0.7363, 0.5075, 0.9999], ["O", 0.8916, 0.4508, 0.9672], ["Zr", 0.5999, 0.9522, 0.5689], ["O", 0.7182, 0.7296, 0.6813], ["O", 0.5126, 0.8038, 0.9419], ["Zr", 0.0208, 0.6133, 0.5619], ["Zr", 0.2196, 0.3245, 0.9025], ["O", 0.1417, 0.4691, 0.5788], ["O", 0.4212, 0.5296, 0.6852], ["O", 0.114, 0.6082, 0.9791], ["O", 0.5042, 0.8172, 0.5765], ["O", 0.0572, 0.8418, 0.6703], ["Zr", 0.36, 0.3798, 0.8002], ["O", 0.3515, 0.0788, 0.7397], ["O", 0.6482, 0.1239, 0.5911], ["O", 0.0113, 0.5012, 0.8042], ["Zr", 0.8452, 0.8146, 0.5629], ["O", 0.6569, 0.1007, 0.9588], ["Zr", 0.6031, 0.2928, 0.8331], ["Zr", 0.3165, 0.0077, 0.5311], ["Zr", 0.2255, 0.3095, 0.7105], ["O", 0.9496, 0.529, 0.6121], ["Zr", 0.0873, 0.325, 0.8109], ["O", 0.4516, 0.3674, 0.8608], ["O", 0.0977, 0.1456, 0.9618], ["Zr", 0.5939, 0.5909, 0.8218], ["O", 0.0887, 0.3736, 0.7468], ["Zr", 0.4834, 0.859, 0.8255], ["O", 0.3222, 0.7397, 0.7222], ["O", 0.7395, 0.97, 0.6804], ["O", 0.5709, 0.3364, 0.5822], ["Zr", 0.6225, 0.71, 0.9178], ["Zr", 0.484, 0.1895, 0.7365], ["O", 0.5428, 0.8599, 0.7049], ["O", 0.8755, 0.7322, 0.6198], ["O", 0.3872, 0.338, 0.7314], ["O", 0.7258, 0.2614, 0.8795], ["Zr", 0.3971, 0.1139, 0.8608], ["Zr", 0.2962, 0.6853, 0.7811], ["O", 0.5341, 0.9494, 0.7767], ["O", 0.4388, 0.6816, 0.8143], ["O", 0.9307, 0.7994, 0.8496], ["O", 0.5397, 0.9678, 0.632], ["O", 0.9455, 0.6727, 0.7664], ["O", 0.8967, 0.875, 0.9841], ["Zr", 0.9947, 0.1172, 0.9043], ["O", 0.5949, 0.5297, 0.519], ["O", 0.6771, 0.4475, 0.8452], ["O", 0.6882, 0.964, 0.8547], ["O", 0.6418, 0.6443, 0.6129], ["Zr", 0.7677, 0.3447, 0.719], ["O", 0.8748, 0.6589, 0.5384], ["Zr", 0.5805, 0.7934, 0.6459], ["O", 0.9089, 0.8728, 0.501], ["O", 0.3149, 0.1674, 0.5106], ["O", 0.1341, 0.0018, 0.523], ["O", 0.6163, 0.6076, 0.7548], ["O", 0.4239, 0.7284, 0.646], ["O", 0.2648, 0.0697, 0.8261], ["Zr", 0.7304, 0.2861, 0.5913], ["Zr", 0.0464, 0.7827, 0.7327], ["O", 0.0105, 0.2624, 0.6227], ["O", 0.343, 0.858, 0.7877], ["O", 0.4985, 0.2874, 0.9421], ["Zr", 0.8035, 0.3746, 0.917], ["Zr", 0.8682, 0.1575, 0.796], ["O", 0.6236, 0.1015, 0.7243], ["Zr", 0.8711, 0.8731, 0.6577], ["O", 0.9003, 0.2418, 0.9358], ["O", 0.093, 0.6029, 0.8789], ["O", 0.6945, 0.4895, 0.6883], ["O", 0.7714, 0.6248, 0.816], ["O", 0.184, 0.4471, 0.674], ["O", 0.9559, 0.0343, 0.6679], ["O", 0.2749, 0.2236, 0.6602], ["O", 0.462, 0.2218, 0.7998], ["O", 0.5407, 0.2743, 0.4961], ["O", 0.7272, 0.278, 0.789], ["Zr", 0.0205, 0.6655, 0.8297], ["Zr", 0.4599, 0.231, 0.5496], ["Zr", 0.0009, 0.514, 0.7336], ["O", 0.841, 0.0168, 0.9284], ["Zr", 0.778, 0.6673, 0.7397], ["O", 0.8713, 0.1095, 0.8578], ["O", 0.8916, 0.484, 0.8823], ["O", 0.2738, 0.881, 0.5714], ["O", 0.3283, 0.4494, 0.9371], ["Zr", 0.6879, 0.9461, 0.7419], ["O", 0.7193, 0.8027, 0.7742], ["O", 0.0436, 0.9602, 0.9051], ["O", 0.7226, 0.8751, 0.6068], ["O", 0.0633, 0.7697, 0.5649], ["O", 0.0418, 0.1536, 0.7921], ["O", 0.9218, 0.3132, 0.8205], ["O", 0.0969, 0.5597, 0.508], ["Zr", 0.1233, 0.9946, 0.6801], ["Zr", 0.3558, 0.7329, 0.5867], ["O", 0.5447, 0.5816, 0.8877], ["O", 0.8932, 0.6048, 0.6943], ["O", 0.6656, 0.4388, 0.9413], ["O", 0.1104, 0.1615, 0.7066], ["O", 0.4166, 0.5595, 0.58], ["O", 0.7647, 0.7927, 0.9018], ["O", 0.8863, 0.8301, 0.7192], ["O", 0.0906, 0.2386, 0.873], ["Zr", 0.2853, 0.4919, 0.5462], ["O", 0.7691, 0.2279, 0.6543], ["Zr", 0.9541, 0.199, 0.6772], ["O", 0.9391, 0.3878, 0.6857], ["O", 0.5637, 0.1468, 0.8645], ["O", 0.9525, 0.7003, 0.941], ["Zr", 0.1911, 0.0857, 0.7748], ["O", 0.4867, 0.1619, 0.6688], ["O", 0.4283, 0.9551, 0.869], ["O", 0.23, 0.6581, 0.6209], ["O", 0.1303, 0.9395, 0.7427], ["O", 0.6485, 0.646, 0.9762], ["O", 0.3344, 0.4318, 0.4867], ["O", 0.7023, 0.8623, 0.5273], ["O", 0.1062, 0.3953, 0.9416], ["O", 0.6016, 0.3204, 0.7206], ["O", 0.2352, 0.2582, 0.7776], ["O", 0.1708, 0.0326, 0.6208], ["Zr", 0.0994, 0.9271, 0.5786], ["O", 0.7414, 0.4526, 0.6021], ["Zr", 0.2845, 0.6199, 0.6765], ["Zr", 0.4907, 0.431, 0.9178], ["O", 0.3023, 0.9537, 0.6778], ["O", 0.2969, 0.6659, 0.5281], ["Zr", 0.6401, 0.0936, 0.6571], ["O", 0.3097, 0.1879, 0.9045], ["O", 0.1235, 0.6349, 0.7153], ["O", 0.3541, 0.9037, 0.4831], ["Zr", 0.5396, 0.48, 0.7226], ["Zr", 0.3972, 0.9034, 0.7298], ["O", 0.936, 0.936, 0.5935], ["Zr", 0.766, 0.828, 0.836], ["Zr", 0.7926, 0.5867, 0.6422], ["O", 0.7865, 0.271, 0.5343], ["O", 0.1385, 0.7364, 0.7949], ["Zr", 0.8336, 0.4558, 0.8202], ["O", 0.6105, 0.7555, 0.848], ["O", 0.869, 0.212, 0.7319], ["O", 0.2973, 0.5197, 0.7741], ["Zr", 0.0176, 0.5485, 0.9308], ["O", 0.8019, 0.0112, 0.7797], ["O", 0.3896, 0.0938, 0.582], ["O", 0.3525, 0.3453, 0.5625], ["Zr", 0.3507, 0.0877, 0.6426], ["Zr", 0.5823, 0.5141, 0.5785], ["O", 0.5075, 0.0334, 0.5208], ["Zr", 0.715, 0.0925, 0.894], ["O", 0.8298, 0.4731, 0.7554], ["Zr", 0.9174, 0.8578, 0.9212], ["Zr", 0.0588, 0.4157, 0.6312], ["O", 0.2265, 0.3902, 0.8438], ["O", 0.5179, 0.4458, 0.789]]}, "structure_after_r2scan": {"lattice_angstrom": [[12.012, 0.0, 0.0], [0.0, 12.012, 0.0], [0.0, 0.0, 32.09]], "sites_fractional": [["In", 0.0004, 0.9823, 0.473], ["In", 0.2721, 0.2771, 0.4617], ["In", 0.016, 0.5108, 0.454], ["In", 0.2642, 0.7513, 0.4717], ["In", 0.4908, 0.9835, 0.4615], ["In", 0.6877, 0.27, 0.4817], ["In", 0.4864, 0.465, 0.4736], ["In", 0.7702, 0.7804, 0.4796], ["P", 0.1235, 0.3668, 0.4161], ["As", 0.3804, 0.13, 0.4164], ["P", 0.1261, 0.8667, 0.4241], ["As", 0.3848, 0.6206, 0.4244], ["P", 0.6246, 0.3822, 0.4195], ["As", 0.8642, 0.1315, 0.4343], ["P", 0.6332, 0.8679, 0.4235], ["As", 0.8644, 0.6366, 0.4239], ["In", 0.9896, 0.2363, 0.3759], ["In", 0.243, 0.9977, 0.3751], ["In", 0.0041, 0.7508, 0.3745], ["In", 0.2517, 0.5061, 0.3743], ["In", 0.5104, 0.2536, 0.3721], ["In", 0.7519, 0.0058, 0.378], ["In", 0.5048, 0.7479, 0.3752], ["In", 0.7488, 0.5044, 0.3738], ["P", 0.125, 0.125, 0.3275], ["As", 0.375, 0.375, 0.3275], ["P", 0.125, 0.625, 0.3275], ["As", 0.375, 0.875, 0.3275], ["P", 0.625, 0.125, 0.3275], ["As", 0.875, 0.375, 0.3275], ["P", 0.625, 0.625, 0.3275], ["As", 0.875, 0.875, 0.3275], ["In", 0.004, 0.0, 0.2807], ["In", 0.246, 0.25, 0.2807], ["In", 0.004, 0.5, 0.2807], ["In", 0.246, 0.75, 0.2807], ["In", 0.504, 0.0, 0.2807], ["In", 0.746, 0.25, 0.2807], ["In", 0.504, 0.5, 0.2807], ["In", 0.746, 0.75, 0.2807], ["P", 0.125, 0.375, 0.2339], ["As", 0.375, 0.125, 0.2339], ["P", 0.125, 0.875, 0.2339], ["As", 0.375, 0.625, 0.2339], ["P", 0.625, 0.375, 0.2339], ["As", 0.875, 0.125, 0.2339], ["P", 0.625, 0.875, 0.2339], ["As", 0.875, 0.625, 0.2339], ["In", 0.004, 0.25, 0.1872], ["In", 0.246, 0.0, 0.1872], ["In", 0.004, 0.75, 0.1872], ["In", 0.246, 0.5, 0.1872], ["In", 0.504, 0.25, 0.1872], ["In", 0.746, 0.0, 0.1872], ["In", 0.504, 0.75, 0.1872], ["In", 0.746, 0.5, 0.1872], ["P", 0.125, 0.125, 0.1404], ["As", 0.375, 0.375, 0.1404], ["P", 0.125, 0.625, 0.1404], ["As", 0.375, 0.875, 0.1404], ["P", 0.625, 0.125, 0.1404], ["As", 0.875, 0.375, 0.1404], ["P", 0.625, 0.625, 0.1404], ["As", 0.875, 0.875, 0.1404], ["In", 0.9996, 0.005, 0.0914], ["In", 0.2489, 0.2476, 0.0917], ["In", 0.0065, 0.4971, 0.0937], ["In", 0.2482, 0.7507, 0.0912], ["In", 0.4984, 0.0029, 0.0923], ["In", 0.7493, 0.2474, 0.0933], ["In", 0.5028, 0.4967, 0.0916], ["In", 0.743, 0.7545, 0.0942], ["P", 0.1245, 0.3717, 0.0463], ["As", 0.3696, 0.1208, 0.0386], ["P", 0.1234, 0.8786, 0.0433], ["As", 0.3708, 0.6191, 0.0425], ["P", 0.6206, 0.3601, 0.0462], ["As", 0.8847, 0.1422, 0.0429], ["P", 0.6355, 0.8917, 0.0479], ["As", 0.8633, 0.6156, 0.0522], ["In", 0.9898, 0.2909, 0.9891], ["In", 0.1865, 0.0473, 0.9972], ["In", 0.9937, 0.7366, 0.0072], ["In", 0.2297, 0.4957, 0.9944], ["In", 0.5428, 0.2032, 0.9952], ["In", 0.7712, 0.0028, 0.9963], ["In", 0.5154, 0.7554, 0.0096], ["In", 0.7266, 0.5053, 0.002], ["O", 0.877, 0.4442, 0.9696], ["Zr", 0.5815, 0.9553, 0.5718], ["O", 0.6922, 0.7275, 0.6848], ["O", 0.4949, 0.7998, 0.9474], ["Zr", 0.9883, 0.6126, 0.5609], ["Zr", 0.1981, 0.3093, 0.9063], ["O", 0.1146, 0.4845, 0.5823], ["O", 0.3975, 0.5302, 0.6891], ["O", 0.1019, 0.6031, 0.9805], ["O", 0.486, 0.8198, 0.5808], ["O", 0.0353, 0.8442, 0.6735], ["Zr", 0.3381, 0.3736, 0.8037], ["O", 0.3309, 0.0722, 0.7448], ["O", 0.6356, 0.1203, 0.5969], ["O", 0.9888, 0.4965, 0.8066], ["Zr", 0.826, 0.8254, 0.5673], ["O", 0.6458, 0.0944, 0.9613], ["Zr", 0.5827, 0.2871, 0.8351], ["Zr", 0.2996, 0.009, 0.5316], ["Zr", 0.2018, 0.3096, 0.7122], ["O", 0.9175, 0.5298, 0.6111], ["Zr", 0.0675, 0.3246, 0.813], ["O", 0.4344, 0.3591, 0.8633], ["O", 0.0909, 0.1519, 0.9616], ["Zr", 0.5698, 0.5844, 0.8263], ["O", 0.0672, 0.3731, 0.7495], ["Zr", 0.4573, 0.849, 0.8299], ["O", 0.2982, 0.7358, 0.7257], ["O", 0.7156, 0.9678, 0.6862], ["O", 0.5402, 0.3346, 0.5859], ["Zr", 0.6012, 0.7029, 0.9224], ["Zr", 0.4564, 0.1893, 0.7374], ["O", 0.5173, 0.8609, 0.7085], ["O", 0.8496, 0.734, 0.6221], ["O", 0.362, 0.3381, 0.7344], ["O", 0.704, 0.2565, 0.8823], ["Zr", 0.3794, 0.1059, 0.8633], ["Zr", 0.2727, 0.6794, 0.7844], ["O", 0.5104, 0.9411, 0.7823], ["O", 0.4137, 0.674, 0.819], ["O", 0.9107, 0.7923, 0.8541], ["O", 0.5127, 0.971, 0.6356], ["O", 0.9234, 0.6699, 0.7689], ["O", 0.8862, 0.8697, 0.9868], ["Zr", 0.9748, 0.1116, 0.9067], ["O", 0.5752, 0.5279, 0.5231], ["O", 0.6547, 0.4425, 0.8492], ["O", 0.6763, 0.952, 0.8589], ["O", 0.6157, 0.6449, 0.616], ["Zr", 0.7408, 0.3436, 0.7217], ["O", 0.8436, 0.6721, 0.5351], ["Zr", 0.5571, 0.7948, 0.649], ["O", 0.8952, 0.8817, 0.5061], ["O", 0.2923, 0.1698, 0.5114], ["O", 0.1184, 0.9999, 0.5246], ["O", 0.5937, 0.6073, 0.7598], ["O", 0.4036, 0.728, 0.6489], ["O", 0.2437, 0.0673, 0.8297], ["Zr", 0.7, 0.285, 0.5953], ["Zr", 0.0257, 0.7818, 0.7347], ["O", 0.9914, 0.2662, 0.6256], ["O", 0.3185, 0.8512, 0.792], ["O", 0.4903, 0.2769, 0.9435], ["Zr", 0.7848, 0.3684, 0.9192], ["Zr", 0.8503, 0.1592, 0.7984], ["O", 0.5976, 0.1016, 0.729], ["Zr", 0.8494, 0.8764, 0.6613], ["O", 0.882, 0.2354, 0.9391], ["O", 0.0747, 0.596, 0.88], ["O", 0.6702, 0.4914, 0.6931], ["O", 0.7497, 0.6206, 0.8214], ["O", 0.163, 0.4458, 0.6751], ["O", 0.9315, 0.0366, 0.672], ["O", 0.2578, 0.2098, 0.6666], ["O", 0.4417, 0.2192, 0.8016], ["O", 0.5122, 0.2864, 0.499], ["O", 0.7118, 0.2859, 0.7922], ["Zr", 0.9982, 0.6594, 0.8318], ["Zr", 0.4221, 0.2432, 0.5509], ["Zr", 0.9773, 0.5127, 0.7358], ["O", 0.8249, 0.0091, 0.9306], ["Zr", 0.7546, 0.665, 0.7419], ["O", 0.8524, 0.1067, 0.8606], ["O", 0.8704, 0.4802, 0.8851], ["O", 0.257, 0.8847, 0.5734], ["O", 0.3132, 0.4345, 0.9407], ["Zr", 0.6604, 0.946, 0.7475], ["O", 0.7037, 0.8016, 0.7777], ["O", 0.0277, 0.9559, 0.9095], ["O", 0.7039, 0.8835, 0.6118], ["O", 0.037, 0.7654, 0.5677], ["O", 0.0215, 0.1522, 0.7951], ["O", 0.9038, 0.3107, 0.8265], ["O", 0.0769, 0.5535, 0.5099], ["Zr", 0.1018, 0.997, 0.6823], ["Zr", 0.3368, 0.7345, 0.5888], ["O", 0.5217, 0.5749, 0.8926], ["O", 0.8686, 0.6035, 0.6963], ["O", 0.6502, 0.4355, 0.9448], ["O", 0.0847, 0.1627, 0.7093], ["O", 0.3889, 0.5625, 0.581], ["O", 0.7458, 0.7794, 0.9068], ["O", 0.8664, 0.8271, 0.7216], ["O", 0.0711, 0.2311, 0.876], ["Zr", 0.2533, 0.4998, 0.5455], ["O", 0.7441, 0.2329, 0.6602], ["Zr", 0.9314, 0.202, 0.6797], ["O", 0.9224, 0.3918, 0.6877], ["O", 0.5475, 0.1371, 0.8644], ["O", 0.9414, 0.696, 0.9438], ["Zr", 0.1708, 0.0831, 0.778], ["O", 0.4664, 0.1607, 0.6714], ["O", 0.4063, 0.9477, 0.8736], ["O", 0.2095, 0.6703, 0.6242], ["O", 0.1106, 0.9386, 0.7453], ["O", 0.6346, 0.6434, 0.9811], ["O", 0.3128, 0.4337, 0.4888], ["O", 0.6856, 0.8682, 0.5315], ["O", 0.0902, 0.3927, 0.9446], ["O", 0.5762, 0.3211, 0.7257], ["O", 0.2131, 0.255, 0.7798], ["O", 0.1499, 0.0284, 0.6231], ["Zr", 0.0829, 0.9238, 0.5795], ["O", 0.7098, 0.4511, 0.6074], ["Zr", 0.2613, 0.6204, 0.6784], ["Zr", 0.4734, 0.4212, 0.9203], ["O", 0.2801, 0.9519, 0.6812], ["O", 0.2738, 0.6725, 0.5294], ["Zr", 0.6193, 0.0907, 0.6617], ["O", 0.2968, 0.1781, 0.9086], ["O", 0.1001, 0.6327, 0.7172], ["O", 0.3435, 0.9039, 0.4852], ["Zr", 0.5151, 0.4815, 0.7268], ["Zr", 0.3719, 0.8993, 0.7338], ["O", 0.9213, 0.9393, 0.5979], ["Zr", 0.7448, 0.8108, 0.8406], ["Zr", 0.7661, 0.5885, 0.6446], ["O", 0.7574, 0.2744, 0.5386], ["O", 0.1159, 0.7318, 0.7978], ["Zr", 0.8101, 0.4488, 0.8223], ["O", 0.586, 0.7477, 0.8529], ["O", 0.8521, 0.2199, 0.7354], ["O", 0.2722, 0.5142, 0.779], ["Zr", 0.0011, 0.5432, 0.9321], ["O", 0.7755, 0.0202, 0.7814], ["O", 0.3664, 0.1006, 0.5829], ["O", 0.315, 0.3532, 0.566], ["Zr", 0.3344, 0.079, 0.644], ["Zr", 0.5541, 0.5144, 0.582], ["O", 0.4908, 0.0337, 0.5239], ["Zr", 0.6977, 0.0853, 0.8957], ["O", 0.8083, 0.4726, 0.758], ["Zr", 0.901, 0.851, 0.9232], ["Zr", 0.0319, 0.4212, 0.6333], ["O", 0.2078, 0.3788, 0.8479], ["O", 0.4939, 0.4449, 0.7927]]}, "definitions": "The barrier for holes is the channel's valence edge less the insulator's, and that for electrons is the insulator's conduction edge less the channel's. By our own rule, the glass's valence edge passes over one filled level for every 20 anions, which in oxides usually puts it 0.2 to 0.7 eV under the highest, and with nitrogen can put it further. Its conduction edge passes over up to as many empty levels that are spread over fewer than ten atoms.", "run_times": ["r²SCAN and HSE06 on the channel's crystal in our DFT code (8 atoms): 118 s on 16 vCPUs (AMD EPYC).", "melt, quench and vibrations of the glass with PET-MAD, 6 runs (99 atoms): 888 to 1,535 s each on 4 vCPUs (AMD EPYC, Intel Xeon).", "r²SCAN relaxation of the glass in our DFT code, 6 runs (99 atoms): 70 to 394 s each on 16 vCPUs (AMD EPYC, Intel Xeon).", "levels of the glass in our DFT code, once with HSE06 and twice with dielectric-dependent PBE0, 6 runs (99 atoms): 195 to 486 s each on 16 vCPUs (AMD EPYC, Intel Xeon).", "melt and quench of the insulator on the channel with PET-MAD, 10 runs (244 atoms): 581 to 1,944 s each on 16 vCPUs (AMD EPYC, Intel Xeon).", "r²SCAN relaxation of the stack in our DFT code, 10 runs (244 atoms): 250 to 656 s each on 16 vCPUs (AMD EPYC, Intel Xeon)."]}